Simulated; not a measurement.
{"what": "The least recoil energy that knocks SO₂ off a surface, as in sputtering and in the ion step of plasma atomic layer etching", "surface": "a monolayer of MoS₂, then modified (added O: 8 in the cell, or 5.7 per nm²)", "kick": "It's given to the group SO₂, led by its S, along the outward normal. All its atoms get the same velocity, whereas a real collision usually hits one. Of a recoil of the S alone, only 50% would be the motion of the group as a whole, so its threshold could be quite different.", "series": "Other records change the material, its ending, the modifier, its coverage, the kicked atoms or the angle.", "method": "Born–Oppenheimer molecular dynamics in plane-wave PAW DFT, with r²SCAN in VASP, a cutoff of 400 eV and no dipole correction. It has Γ alone, Gaussian smearing of 0.08 eV, whose free energy it follows, and the PAW files Mo, O and S.", "search": "The kicked atoms are given one common velocity, and the rest start still, at 0 K. Velocity Verlet moves them on VASP's forces, with no thermostat and a time step that keeps each move under about 0.1 Å. As bonds stretch, the electrons are solved again from spin-polarised starts, and a lower state is taken. A trial near the threshold then goes back to about where that state became the lower. The energy that it still gains is added to the outward motion of the kicked atoms and their ligands. A trial ends once the leading atom has turned back, or has come clear, with whatever it carries, by 2.5 Å more than the covalent radii's sum and at least 4 Å, or by 0.8 Å less once it's over the whole slab and pulled by under 0.2 eV/Å. One that does neither in 1.6 ps or 700 steps, or that nears the slab's next image, counts as not leaving. One that is clear counts as leaving if it has energy to spare. That is its kinetic energy along the normal, less the binding that remains and the numerical drift of the total energy, of which a hot molecule, or one with atoms that weren't kicked, is charged only its rise's share. The binding comes from the slab and the fragment calculated apart, each neutral and as it stands. Kicks are tried until one that takes it off and one that doesn't lie within 6%. That assumes that a stronger kick never does less, which can fail where the atom runs into others or can take them with it. Where that seemed likely, a weaker kick was tried too.", "limits": "This is one site and one direction, and counts only the first flight. What leaves is taken to be neutral, and the electrons stay in their lowest state that was found. Their total spin is free to change, which a real flight may be too quick for, and would then cost more. There are no vibrations, which would spread the threshold, and no spin–orbit coupling, which would lower it for a heavy open-shell atom. It isn't the ion energy at which sputtering begins, since an ion passes on only part of its energy, and that has to be turned outwards.", "check_against_measurements": "Three thresholds in r²SCAN were checked against electron-beam damage. A threshold's largest part is the energy to free an atom, which was checked by 24 elements' cohesive energies, without zero-point or spin–orbit terms. In r²SCAN those are a mean of 0.36 eV (6%) off, and the differences between elements 0.51 eV (25%), of which 94% have the right sign. The three thresholds meet the marks that were set beforehand, and those differences miss theirs, of 20%. Neither check has a surface of this sort, so it's unchecked.", "slab": "Mo₁₆O₈S₃₂, over 140 Å². The sheet has the bulk crystal's lattice, and hangs free. The modified layer is the lowest, in r²SCAN+rVV10 in our DFT code, of those that learned potentials proposed after 15,687 trial structures. A plasma leaves a layer that is less ordered, and often thicker. Its lattice is r²SCAN+rVV10's, from our DFT code. Its free atoms were relaxed in r²SCAN in VASP, to a largest force of 0.02 eV/Å.", "threshold_in_r²SCAN": {"eV": 3.25, "between_eV": [3.185, 3.316], "found": "as the middle of those two kicks, to within 2.0%", "the_S_leaves_just_above_it_as": "SMoO₆"}, "the_kicked_atoms": {"about": "In r²SCAN, before the kick. Bonds are judged by distance, up to 1.25 times the covalent radii's sum, but none is counted between a compound's cations, and only one for an H on a non-metal. Bader's charges scatter by about 0.1 e between like atoms.", "kicked_mass_Da": 64.1, "depth_of_the_S_under_the_highest_atom_Å": 1.18, "bonds_to_the_rest_Å": {"S–O": [1.56, 1.57], "S–Mo": [2.77]}, "bonds_within_the_group_Å": {"S–O": [1.42, 1.43]}, "Bader_charges_e": {"the_kicked_S": 3.91, "the_whole_group": 1.21, "mean_of_the_atoms_that_hold_it": {"Mo": 2.32, "O": -1.22}}, "the_slab's_gap_on_these_k_points_eV": 0.79}, "frozen_removal_energy": {"about": "The energy to take the kicked atoms far away with every atom frozen, theirs and the slab's, as single points on the r²SCAN structure. The slab and the free atoms are each neutral, and each the lowest that a few starting spins led to. The other methods start from r²SCAN's electronic states, and only rVV10 has long-range dispersion. Nothing relaxes, so it's more than a desorption energy.", "eV": {"r²SCAN": 5.23, "r²SCAN+rVV10": 5.41, "PBEsol": 5.39, "RPBE": 4.23, "HSE06": 5.46}, "the_methods": "agree that it costs energy", "spread_eV": 1.22, "spread_%_of_r²SCAN's": 23.4, "moments_in_r²SCAN_μB": {"free SO₂": 0, "the slab that is left": 2.0}}, "trials_in_r²SCAN": [{"kick_eV": 2.405, "outcome": "the S turned back", "after_fs": 278, "steps_calculated": 94, "highest_rise_of_the_group's_centre_Å": 1.76, "drift_of_the_total_energy_%_of_the_kick": 8.5}, {"kick_eV": 2.824, "outcome": "the S turned back", "after_fs": 290, "steps_calculated": 98, "highest_rise_of_the_group's_centre_Å": 1.88, "drift_of_the_total_energy_%_of_the_kick": 8.9}, {"kick_eV": 3.06, "outcome": "the S turned back", "after_fs": 292, "steps_calculated": 99, "highest_rise_of_the_group's_centre_Å": 2.02, "drift_of_the_total_energy_%_of_the_kick": 8.7}, {"kick_eV": 3.185, "outcome": "the S turned back", "after_fs": 295, "steps_calculated": 100, "highest_rise_of_the_group's_centre_Å": 2.11, "drift_of_the_total_energy_%_of_the_kick": 9.0}, {"kick_eV": 3.316, "outcome": "SMoO₆ leaves", "after_fs": 1100, "steps_calculated": 369, "highest_rise_of_the_group's_centre_Å": 2.2, "kinetic_energy_along_the_normal_eV": 0.65, "binding_that_remains_eV": 0.06, "spare_eV": 0.55, "gained_by_changes_of_spin_state_eV": 0.01, "drift_of_the_total_energy_%_of_the_kick": 21.7}, {"kick_eV": 4.572, "outcome": "SMoO₆ leaves", "after_fs": 326, "steps_calculated": 113, "highest_rise_of_the_group's_centre_Å": 3.02, "binding_that_remains_eV": 0.12, "spare_eV": 0.35, "gained_by_changes_of_spin_state_eV": 0.01, "drift_of_the_total_energy_%_of_the_kick": 7.1}, {"kick_eV": 5.664, "outcome": "SO₃ leaves", "after_fs": 250, "steps_calculated": 97, "highest_rise_of_the_group's_centre_Å": 3.02, "binding_that_remains_eV": 0.05, "spare_eV": 0.12, "gained_by_changes_of_spin_state_eV": 0.01, "drift_of_the_total_energy_%_of_the_kick": 5.0}, {"kick_eV": 6.304, "outcome": "SO₃ leaves", "after_fs": 171, "steps_calculated": 70, "highest_rise_of_the_group's_centre_Å": 3.22, "binding_that_remains_eV": 0.02, "spare_eV": 0.83, "gained_by_changes_of_spin_state_eV": 0.01, "drift_of_the_total_energy_%_of_the_kick": 3.2}, {"kick_eV": 7.222, "outcome": "SO₃ leaves", "after_fs": 163, "steps_calculated": 66, "highest_rise_of_the_group's_centre_Å": 3.34, "kinetic_energy_along_the_normal_eV": 1.06, "binding_that_remains_eV": 0.02, "spare_eV": 0.93, "gained_by_changes_of_spin_state_eV": 0.03, "drift_of_the_total_energy_%_of_the_kick": 2.7}, {"kick_eV": 7.619, "outcome": "SO₃ leaves", "after_fs": 166, "steps_calculated": 69, "highest_rise_of_the_group's_centre_Å": 3.35, "binding_that_remains_eV": 0.07, "spare_eV": 0.55, "gained_by_changes_of_spin_state_eV": 0.01, "drift_of_the_total_energy_%_of_the_kick": 3.3}], "the_slowest_flight_that_left": {"about": "In r²SCAN, after the kick of 3.316 eV. The rise, the kinetic energy and the pull are along the normal, for the centre of mass of the kicked atoms with any ligands that hung on them, less any that have broken away. Their moment is that within the PAW spheres, which hold only part of it.", "columns": ["fs", "rise_Å", "kinetic_energy_eV", "the_cell's_potential_energy_eV", "pull_back_eV_per_Å", "moment_μB"], "rows": [[18.86, 0.52, 1.55, 1.0, 4.78, 0.0], [51.03, 1.0, 0.67, 1.25, -0.14, 0.0], [102.03, 1.53, 0.47, 1.76, -0.67, 0.0], [153.03, 2.0, 0.04, 2.37, 1.95, 0.0]], "hardest_pull_eV_per_Å": 4.78, "at_a_rise_of_Å": 0.52, "as_SMoO₆_comes_clear": {"angle_from_the_normal_deg": 12, "kinetic_energy_of_its_sideways_motion_eV": 0.03, "kinetic_energy_of_its_rotation_and_vibration_eV": 0.72, "kinetic_energy_of_the_slab_eV": 0.33, "largest_move_of_an_atom_of_the_slab_Å": 0.76}}, "tests_of_the_method": {"The frozen removal energy in r²SCAN on a shifted 2×2 mesh": {"eV": 5.22, "difference_eV": -0.01, "difference_%": -0.2}}, "structure": {"about": "In Å, with atoms counted from 0.", "cell": [[12.693, 0.0, 0.0], [-6.346, 10.992, 0.0], [0.0, 0.0, 21.5]], "symbols": ["S", "S", "S", "S", "S", "S", "S", "S", "S", "S", "S", "S", "S", "S", "S", "S", "Mo", "Mo", "Mo", "Mo", "Mo", "Mo", "Mo", "Mo", "Mo", "Mo", "Mo", "Mo", "Mo", "Mo", "Mo", "S", "S", "S", "S", "S", "S", "S", "S", "S", "S", "S", "S", "S", "S", "S", "S", "O", "O", "O", "O", "Mo", "O", "O", "O", "O"], "positions": [[1.569, 0.931, 2.002], [-0.064, 3.734, 2.026], [-1.612, 6.42, 2.156], [-3.192, 9.096, 2.041], [4.768, 0.917, 1.985], [3.201, 3.636, 1.938], [1.702, 6.357, 1.75], [-0.004, 9.203, 1.963], [7.96, 0.941, 2.006], [6.373, 3.655, 1.981], [4.821, 6.43, 1.946], [3.226, 9.196, 1.967], [11.113, 0.947, 2.025], [9.527, 3.666, 2.055], [7.934, 6.43, 2.05], [6.348, 9.176, 2.014], [0.001, 1.882, 3.569], [-1.659, 4.636, 3.628], [-3.195, 7.282, 3.641], [-4.764, 10.086, 3.564], [3.18, 1.842, 3.53], [1.661, 4.631, 3.448], [-1.618, 10.103, 3.552], [6.349, 1.831, 3.558], [4.771, 4.584, 3.511], [3.194, 7.276, 3.454], [1.606, 10.109, 3.545], [9.519, 1.83, 3.599], [7.908, 4.574, 3.581], [6.328, 7.339, 3.576], [4.772, 10.094, 3.572], [1.596, 0.954, 5.109], [0.057, 3.78, 5.081], [-2.43, 8.38, 8.417], [-3.184, 9.181, 5.111], [4.744, 0.927, 5.106], [3.163, 3.703, 5.056], [0.666, 7.713, 3.317], [-0.055, 9.128, 5.041], [7.927, 0.9, 5.134], [6.31, 3.663, 5.119], [4.703, 6.408, 5.085], [3.167, 9.099, 5.095], [11.13, 0.935, 5.146], [9.48, 3.652, 5.158], [7.87, 6.399, 5.157], [6.342, 9.178, 5.137], [-3.202, 8.214, 9.593], [-2.171, 9.707, 7.949], [-1.081, 7.588, 8.498], [1.747, 6.277, 4.52], [-1.311, 6.324, 6.93], [-1.829, 6.3, 4.938], [0.396, 6.352, 6.745], [-2.993, 7.509, 7.248], [-1.704, 4.785, 7.555]], "held_atoms": [], "kicked_atoms": [33, 47, 48], "direction_of_the_kick": [0, 0, 1], "moves_of_over_0.2_Å_by_the_end_of_the_trial_at_3.316_eV": {"S 0": [-0.03, 0.24, 0.66], "S 1": [-0.01, 0.21, 0.65], "S 2": [-0.17, 0.09, 0.24], "S 3": [-0.05, 0.24, 0.5], "S 4": [-0.08, 0.24, 0.59], "S 5": [-0.05, 0.2, 0.71], "S 6": [0.04, 0.14, 0.67], "S 7": [-0.01, 0.14, 0.53], "S 8": [-0.01, 0.19, 0.58], "S 9": [-0.1, 0.2, 0.62], "S 10": [-0.04, 0.17, 0.68], "S 11": [0.02, 0.16, 0.63], "S 12": [0.01, 0.22, 0.66], "S 13": [-0.08, 0.14, 0.53], "S 14": [-0.09, 0.18, 0.52], "S 15": [-0.03, 0.21, 0.63], "Mo 16": [-0.02, 0.21, 0.67], "Mo 17": [-0.08, 0.26, 0.51], "Mo 18": [-0.01, 0.17, 0.41], "Mo 19": [0.0, 0.21, 0.6], "Mo 20": [-0.04, 0.19, 0.69], "Mo 21": [-0.03, 0.22, 0.73], "Mo 22": [-0.02, 0.17, 0.51], "Mo 23": [-0.04, 0.16, 0.58], "Mo 24": [-0.04, 0.19, 0.71], "Mo 25": [-0.03, 0.2, 0.69], "Mo 26": [-0.02, 0.16, 0.55], "Mo 27": [-0.03, 0.19, 0.61], "Mo 28": [-0.05, 0.19, 0.56], "Mo 29": [-0.02, 0.2, 0.61], "Mo 30": [-0.02, 0.2, 0.65], "S 31": [-0.02, 0.16, 0.67], "S 32": [-0.11, 0.28, 0.65], "S 33": [0.59, -2.46, 1.39], "S 34": [0.03, 0.1, 0.53], "S 35": [0.0, 0.12, 0.59], "S 36": [-0.03, 0.18, 0.71], "S 37": [-0.06, 0.16, 0.58], "S 38": [-0.03, 0.15, 0.52], "S 39": [-0.04, 0.16, 0.57], "S 40": [0.01, 0.14, 0.6], "S 41": [0.0, 0.24, 0.67], "S 42": [-0.05, 0.23, 0.62], "S 43": [-0.03, 0.22, 0.64], "S 44": [-0.02, 0.23, 0.57], "S 45": [0.05, 0.21, 0.53], "S 46": [0.02, 0.2, 0.62], "O 47": [0.7, -2.62, -1.0], "O 48": [1.09, -2.59, 2.01], "O 49": [-1.6, -1.95, 2.75], "O 50": [-0.04, 0.21, 0.69], "Mo 51": [0.17, -1.91, 4.97], "O 52": [-0.02, 0.22, 0.14], "O 53": [-0.41, -1.04, 6.07], "O 54": [2.15, -3.0, 2.75], "O 55": [0.59, -1.91, 5.08]}}, "run_times": ["r²SCAN relaxation in VASP (56 atoms): 1,241 s on 16 vCPUs (Intel Xeon).", "single point in VASP (r²SCAN), 10 runs (48 to 56 atoms): 103 to 610 s each on 16 vCPUs (AMD EPYC).", "single points of a free atom or molecule in VASP, in several spin states (r²SCAN), 7 runs (3 to 8 atoms): 42 to 472 s each on 16 vCPUs (AMD EPYC, Intel Xeon).", "a leg of a r²SCAN trajectory in VASP, 24 runs (56 atoms): 349 to 5,134 s each on 16 vCPUs (AMD EPYC, Intel Xeon).", "single points in VASP (r²SCAN, r²SCAN+rVV10, PBEsol, RPBE), 2 runs (53 to 56 atoms): 132 to 366 s each on 16 vCPUs (AMD EPYC).", "single points of a free atom or molecule in VASP, in several spin states (r²SCAN, r²SCAN+rVV10, PBEsol, RPBE) (3 atoms): 69 s on 16 vCPUs (Intel Xeon).", "r²SCAN single point in VASP, with Bader's charges by critic2 (56 atoms): 124 s on 16 vCPUs (AMD EPYC).", "single points in VASP (r²SCAN, HSE06), 2 runs (53 to 56 atoms): 385 to 965 s each on 16 vCPUs (AMD EPYC).", "single points of a free atom or molecule in VASP, in several spin states (r²SCAN, HSE06) (3 atoms): 45 s on 16 vCPUs (AMD EPYC)."]}